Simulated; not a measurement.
{"formula": "ZrVO2Cl2", "space_group": "Pmm2", "property": "magnetic ground state among collinear orders", "method": {"name": "r²SCAN+U+rVV10 (U = 1 eV on V)", "program": "dft", "known_error": "On oxides and halides with a U in our tests, it told rightly whether a magnet has a net moment or is an antiferromagnet in 158 of 184, missed measured ordered moments by 0.3 μB on average, and gave an order to 10 of 11 that really have none. Its competing phases and elements may have used any of our builds. Put on one zero, their energies agreed within 0.13 meV per atom in nine of ten, but about one magnetic run in fifty ended in another state."}, "notes": ["The moments are spins alone, and a site's is that within a sphere whose radius is about 0.4 of its atom's shortest bond.", "In our tests on oxides, the gap in r²SCAN with a U missed measured ones by 0.5 eV on average, and was about as often too wide as too narrow."], "caution": "Some of these results are doubtful; see the notes after them.", "values": {"magnetic_order": "antiferromagnetic", "kind_of_order_is_decided_in_this_method": true, "net_moment_μB_per_formula_unit": 0.0, "site_moments_μB": {"V": [2.17, -2.17]}, "list_of_orders": [{"order": "spins opposed in none of the V–V pairs at 3.49 Å, all at 4.12 Å and none at 7.61 Å", "energy_meV_per_magnetic_atom": -7.9}, {"order": "spins opposed in none of the V–V pairs at 3.49 Å, all at 4.12 Å and half at 7.61 Å", "energy_meV_per_magnetic_atom": -7.8}, {"order": "spins opposed in none of the V–V pairs at 3.49 Å, all at 4.12 Å and all at 7.61 Å", "energy_meV_per_magnetic_atom": -7.8}, {"order": "the ground state's order (spins opposed in half of the V–V pairs at 3.49 Å, all at 4.12 Å and all at 7.61 Å)", "energy_meV_per_magnetic_atom": -7.1}, {"order": "parallel spins", "energy_meV_per_magnetic_atom": 0}]}, "structure": {"cell": {"a": 3.48, "b": 4.12, "c": 7.612}, "sites": [["Zr", "1a", 0, 0, 0], ["V", "1d", 0.5, 0.5, 0.2204], ["O", "1b", 0, 0.5, 0.0353], ["O", "1c", 0.5, 0, 0.1488], ["Cl", "1b", 0, 0.5, 0.4382], ["Cl", "1c", 0.5, 0, 0.7518]], "relaxed_in": "r²SCAN+U+rVV10 (U = 1 eV on V)", "starting_structure": "a calculated one from the Open Quantum Materials Database"}, "ground_state": {"method": "r²SCAN+U+rVV10", "program": "dft", "energy_above_hull_meV_per_atom": 182}, "notes_on_the_results": {"notes": ["By their coarse meshes of k-points, the list's energies can be several meV off.", "Spins are opposed in half of the V–V pairs at 3.48 Å and in all at 4.12 Å. The pairs that O bridges at over 140° are V–O–V at 4.12 Å (150°), all opposed.", "This is the lowest state found from 13 collinear starts. The list's distances and energies, per V, are from rougher runs with fewer k-points, on the structure relaxed from parallel spins. With the two compared states relaxed and with the full k-points, this state lies 8.9 meV per V below parallel spins. The order that is lowest in the list ends 0.3 meV per V above this one. The list leaves out further states, from −7.0 up.", "In its magnetic order, a distortion shifts atoms by up to 0.01 Å, which is averaged out in the structure that is given."]}}